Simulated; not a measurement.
{"material": "amorphous Si₃₆Ge₂₈Te₃₆", "family": "selector and phase-change alloys", "design": {"base": "Te", "second": "Si", "second_percent": 36, "third": "Ge", "third_percent": 28, "fourth": null, "fourth_percent": 0}, "nominal_atomic_percent": {"Ge": 28.0, "Si": 36.0, "Te": 36.0}, "method": "One cell of this glass, which learned potentials quenched from the melt and DFT then relaxed. One cell's values scatter about the glass's. The melts were cooled under a load, which was chosen to bring six trial glasses near their measured densities. So fast a quench leaves more disorder than a real glass has, and the composition may really crystallise or unmix. VASP then calculated the cells in r²SCAN+rVV10 at one k-point, without spin. A cell counts as relaxed if no force is over 0.15 eV/Å. A learned potential proposes how the ions follow a strain or a field, and directions in which it slides are pinned. That can leave one cell's modulus a fifth too high. The moduli are Voigt's averages, an upper bound. Neighbours are counted within 0.4 Å of the sum of their covalent radii but not across four-membered rings, and their means are over the atoms. The mean bond length averages each kind of bond's median. The formation energy is from the elements' crystals and molecules, whose runs had their own cutoff and k-meshes, with no correction. The electrons' responses are plain r²SCAN's. The spectrum is of independent electrons on a finer mesh, with the empty bands raised by HSE06's shift. Tauc's line is fitted where α is 100,000 to 400,000 per cm. The index is at 1550 nm, from that spectrum alone. The index leaves out the defects' absorption, below the Tauc gap or under 0.25 eV in r²SCAN. A nearly gapless cell's index can be a fifth from the others'.", "check_against_measurements": {"summary": "Against measurements on chalcogenide films and glasses, this method's mean error, and its root-mean-square error in a change, were: density 3% low and 4% (32 cases, and 1 with no value); Young's modulus 14% low and 20% (32 cases); index 7% high and 11% (18 cases); dielectric constant κ 4% high and 24% (8 cases, and 2 with no value); Tauc gap 22% low and 29% (27 cases). Over amorphous materials of all sorts, they were 1% high and 2% for 50 bond lengths, and 1% high and 13% for 53 coordination numbers. Between like materials the Tauc gap did no better than predicting no change. There were too few cases to judge dielectric constant κ. No formation energy or thermal conductivity was compared.", "properties": {"density": {"bar": "met", "least_change_taken_as_resolved": "10%"}, "Young's modulus": {"bar": "missed, with an error in a change of 20%, against a bar of 13% and 44% for predicting no change", "least_change_taken_as_resolved": "22%"}, "refractive index": {"bar": "missed, with an error in a change of 11%, against a bar of 3.5% and 22% for predicting no change", "least_change_taken_as_resolved": "13%"}, "mean bond length": {"bar": "missed, with an error in a change of 2.7% among films, against a bar of 2% and 22% for predicting no change", "least_change_taken_as_resolved": "4%"}, "mean coordination number": {"bar": "missed, with an error in a change of 13% (15% among films), against a bar of 10% and 69% for predicting no change", "least_change_taken_as_resolved": "17%"}}, "failed": {"Tauc gap, between like materials": "an error in a change of 29%, against a bar of 9% and 24% for predicting no change"}}, "atoms_in_the_cell": {"Ge": 28, "Si": 36, "Te": 36}, "density_g_per_cm3": 4.412, "youngs_modulus_gpa": 37.482, "mean_coordination": 3.28, "mean_bond_length_angstrom": 2.5, "formation_energy_ev_per_atom": 0.102, "bulk_modulus_gpa": 26.692, "shear_modulus_gpa": 14.804, "failures": [], "structure_from_the_learned_potential": {"cubic_cell_side_angstrom": 14.263, "positions_angstrom": {"Ge": [[7.402, 0.823, 7.961], [0.606, 5.188, 3.488], [2.527, 8.347, 5.471], [0.966, 11.864, 6.517], [11.673, 11.463, 6.584], [0.679, 7.509, 4.175], [11.331, 11.797, 13.562], [10.285, 13.625, 10.228], [10.269, 6.343, 7.035], [5.876, 9.001, 3.388], [0.516, 0.107, 3.487], [6.915, 14.047, 10.372], [10.701, 8.019, 11.321], [10.238, 9.496, 9.369], [11.852, 2.629, 1.461], [8.432, 4.585, 6.703], [1.312, 2.653, 0.899], [9.214, 2.559, 12.386], [1.837, 6.418, 9.428], [9.105, 0.064, 6.214], [13.589, 8.417, 7.54], [11.047, 1.418, 8.837], [12.62, 0.561, 4.512], [2.167, 1.839, 3.086], [10.675, 9.396, 13.418], [8.324, 10.107, 6.073], [4.462, 11.351, 12.431], [5.864, 10.332, 5.645]], "Si": [[11.375, 6.531, 4.874], [12.33, 10.178, 8.516], [5.176, 8.904, 7.516], [13.749, 10.81, 2.912], [8.803, 0.145, 11.921], [10.267, 7.419, 2.939], [5.525, 0.209, 4.737], [12.464, 6.411, 8.223], [4.283, 7.077, 6.434], [3.791, 12.979, 1.78], [2.349, 5.89, 13.886], [12.111, 12.915, 11.579], [3.274, 2.409, 13.853], [2.799, 0.431, 12.798], [0.641, 4.928, 1.064], [0.08, 13.784, 1.207], [5.739, 6.441, 13.538], [1.463, 9.524, 7.263], [0.993, 12.161, 4.152], [3.186, 4.231, 12.448], [9.261, 11.674, 9.251], [4.31, 0.792, 2.746], [9.026, 8.355, 7.628], [12.094, 10.242, 4.509], [12.835, 4.664, 4.722], [12.936, 8.216, 5.241], [13.104, 0.733, 12.286], [7.995, 6.945, 13.968], [11.688, 2.762, 3.966], [4.547, 12.451, 5.475], [3.457, 9.451, 3.559], [9.396, 12.042, 6.943], [13.587, 1.432, 0.247], [3.214, 11.742, 3.672], [12.7, 12.182, 1.32], [2.107, 13.168, 0.186]], "Te": [[7.768, 13.732, 3.96], [4.226, 6.263, 1.275], [12.782, 6.493, 10.764], [13.628, 4.386, 7.18], [8.58, 5.867, 1.934], [5.458, 1.962, 6.571], [2.953, 13.35, 7.239], [8.718, 2.926, 8.913], [4.965, 8.486, 12.219], [13.751, 11.409, 10.241], [5.678, 11.981, 0.516], [6.959, 7.761, 8.954], [5.617, 4.601, 11.826], [12.444, 4.993, 0.475], [11.756, 2.632, 11.262], [8.946, 12.822, 13.932], [9.271, 3.181, 4.531], [11.931, 8.381, 1.23], [2.514, 3.862, 4.651], [9.16, 5.983, 11.941], [3.269, 9.734, 9.035], [2.279, 7.728, 12.03], [9.431, 2.222, 0.754], [1.01, 0.526, 11.014], [5.417, 2.227, 0.948], [1.505, 4.008, 10.625], [8.113, 9.457, 13.905], [9.594, 9.842, 3.675], [1.247, 8.966, 2.031], [1.873, 11.033, 13.241], [3.834, 5.268, 8.079], [13.131, 13.624, 6.949], [6.035, 6.625, 4.709], [11.109, 13.302, 3.001], [6.838, 11.483, 9.884], [4.284, 13.924, 10.881]]}}, "structure_relaxed_by_dft": {"cubic_cell_side_angstrom": 14.219, "positions_angstrom": {"Ge": [[7.283, 0.846, 7.986], [0.585, 5.194, 3.435], [2.525, 8.327, 5.445], [0.971, 11.855, 6.517], [11.645, 11.496, 6.575], [0.654, 7.502, 4.184], [11.278, 11.775, 13.545], [10.234, 13.624, 10.223], [10.24, 6.331, 7.048], [5.883, 8.932, 3.345], [0.56, 0.081, 3.475], [6.839, 14.025, 10.364], [10.697, 8.059, 11.279], [10.221, 9.523, 9.327], [11.814, 2.57, 1.47], [8.431, 4.589, 6.686], [1.289, 2.639, 0.906], [9.104, 2.637, 12.388], [1.798, 6.356, 9.322], [9.042, 0.146, 6.297], [13.564, 8.417, 7.552], [11.004, 1.455, 8.825], [12.626, 0.564, 4.478], [2.175, 1.852, 3.08], [10.655, 9.374, 13.414], [8.309, 10.104, 6.043], [4.486, 11.248, 12.375], [5.882, 10.296, 5.605]], "Si": [[11.329, 6.503, 4.88], [12.324, 10.212, 8.5], [5.19, 8.905, 7.475], [13.708, 10.766, 2.928], [8.727, 0.204, 11.903], [10.235, 7.387, 2.927], [5.513, 0.241, 4.714], [12.448, 6.403, 8.214], [4.286, 7.066, 6.431], [3.791, 12.945, 1.788], [2.353, 5.838, 13.796], [12.081, 12.877, 11.56], [3.263, 2.35, 13.82], [2.748, 0.382, 12.782], [0.616, 4.919, 1.01], [0.091, 13.702, 1.205], [5.739, 6.301, 13.456], [1.476, 9.512, 7.232], [1.019, 12.096, 4.156], [3.139, 4.14, 12.385], [9.222, 11.676, 9.222], [4.31, 0.814, 2.712], [9.003, 8.358, 7.606], [12.037, 10.222, 4.513], [12.782, 4.659, 4.7], [12.871, 8.2, 5.258], [13.029, 0.752, 12.261], [7.993, 6.835, 13.895], [11.652, 2.748, 3.963], [4.57, 12.427, 5.459], [3.461, 9.409, 3.509], [9.359, 12.055, 6.925], [13.543, 1.392, 0.256], [3.237, 11.698, 3.671], [12.642, 12.132, 1.359], [2.098, 13.067, 0.205]], "Te": [[7.783, 13.763, 3.966], [4.212, 6.192, 1.253], [12.777, 6.485, 10.762], [13.682, 4.43, 7.122], [8.582, 5.776, 1.939], [5.4, 2.011, 6.524], [2.943, 13.385, 7.171], [8.664, 2.967, 8.896], [4.974, 8.34, 12.106], [13.744, 11.325, 10.299], [5.664, 11.923, 0.518], [6.948, 7.748, 8.939], [5.595, 4.404, 11.778], [12.392, 4.913, 0.378], [11.686, 2.69, 11.274], [8.874, 12.788, 13.902], [9.233, 3.153, 4.502], [11.949, 8.277, 1.238], [2.464, 3.865, 4.668], [9.139, 6.017, 11.785], [3.272, 9.817, 8.979], [2.26, 7.646, 11.855], [9.352, 2.167, 0.819], [0.984, 0.566, 10.996], [5.445, 2.239, 0.922], [1.422, 3.979, 10.58], [8.09, 9.358, 13.899], [9.568, 9.847, 3.63], [1.23, 8.936, 2.021], [1.926, 10.9, 13.268], [3.895, 5.254, 8.092], [13.126, 13.654, 6.954], [6.013, 6.549, 4.692], [11.049, 13.319, 2.962], [6.787, 11.466, 9.773], [4.202, 13.825, 10.855]]}}, "run_times": ["melt and quench on a learned NEP in LAMMPS, and an anneal on PET-MAD-S 1.6, 6 runs (100 atoms): 758 to 1,044 s each on 4 vCPUs (AMD EPYC, Intel Xeon).", "r²SCAN+rVV10 relaxation in VASP, 6 runs (100 atoms): 203 to 1,253 s each on 16 vCPUs (AMD EPYC, Intel Xeon).", "r²SCAN response to a field in VASP, 4 runs (100 atoms): 1,338 to 3,678 s each on 16 vCPUs (AMD EPYC, Intel Xeon).", "r²SCAN+rVV10 force constants in VASP, 4 runs (100 atoms): 318 to 636 s each on 16 vCPUs (AMD EPYC, Intel Xeon).", "r²SCAN+rVV10 elastic constants in VASP, 6 runs (100 atoms): 585 to 1,169 s each on 16 vCPUs (AMD EPYC, Intel Xeon).", "HSE06 levels in VASP, 4 runs (100 atoms): 122 to 174 s each on 16 vCPUs (AMD EPYC, Intel Xeon).", "r²SCAN optical spectrum in VASP, 4 runs (100 atoms): 281 to 521 s each on 16 vCPUs (AMD EPYC, Intel Xeon)."]}